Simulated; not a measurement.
{"formula": "Na2InTiS4", "space_group": "P2/m", "property": "relaxed structure and formation energy", "method": {"name": "r²SCAN", "program": "dft", "known_error": "On compounds other than oxides and halides in our tests, it missed measured formation enthalpies by 0.06 eV per atom and volumes by 1.6% on average. Its competing phases and elements may have used any of our builds. Put on one zero, their energies agreed within 0.13 meV per atom in nine of ten, but about one magnetic run in fifty ended in another state."}, "notes": ["A learned potential took the relaxation's first steps, and DFT finished it. No distortion of lower symmetry was looked for, except any that an order of spins or orbitals brings, so the crystal may be unstable against one.", "The hull is built from a list of measured and predicted phases of these elements, in the same method. Most of those were relaxed by a learned potential and then loosely by DFT, which in a few left the potential's cell as it was.", "In our tests the cohesive energies of 22 transition metals missed by 0.4 eV per atom on average, and a compound carries its elements' errors in proportion.", "A label such as Na1 counts that element's sites, in the structure's order.", "Our list of phases has no other structure of this formula, so none was compared.", "Its gap is called direct or indirect in the zone of the magnetic cell, which is 4 times as large as the crystal's primitive cell and folds its bands.", "r²SCAN can choose the wrong magnetic order, or give one to a crystal that really has none."], "caution": "Some of these results are doubtful; see the notes after them.", "structure": {"cell": {"a": 6.578, "b": 3.714, "c": 6.901, "beta": 108.36}, "sites": [["Na", "1a", 0, 0, 0], ["Na", "1e", 0.5, 0.5, 0], ["In", "1f", 0, 0.5, 0.5], ["Ti", "1g", 0.5, 0, 0.5], ["S", "2m", 0.2493, 0, 0.7156], ["S", "2n", 0.274, 0.5, 0.2862]], "relaxed_in": "r²SCAN", "before_relaxation": {"source": "a calculated one from the Alexandria database", "space_group": "P2/m", "cell": {"a": 6.627, "b": 3.716, "c": 6.941, "beta": 107.95}, "sites": [["Na", "1a", 0, 0, 0], ["Na", "1e", 0.5, 0.5, 0], ["In", "1f", 0, 0.5, 0.5], ["Ti", "1g", 0.5, 0, 0.5], ["S", "2m", 0.2574, 0, 0.714], ["S", "2n", 0.276, 0.5, 0.2883]]}}, "values": {"formation_energy_eV_per_atom": -1.321, "energy_above_hull_meV_per_atom": 31, "cohesive_energy_eV_per_atom": 3.95, "band_gap_eV": 0.11, "gap_is_direct": false, "least_direct_gap_eV": 0.25, "density_g_per_cm3": 3.5, "volume_Å3_per_atom": 20.0, "magnetic_order": "antiferromagnetic", "kind_of_order_is_decided_in_this_method": true, "net_moment_μB_per_formula_unit": 0.0, "dimensions_of_bonding": 3, "is_polar": false, "nearest_neighbours_Å": {"Ti–S": 2.54, "In–S": 2.61, "Na–S": 2.82}, "neighbours": {"Na1": "6 S (4 at 2.89 and 2 at 2.93 Å) [NaS₆ octahedron, angles 80 to 100°]", "Na2": "6 S (2 at 2.82 and 4 at 2.83 Å) [NaS₆ octahedron, angles 80 to 100°]", "In": "6 S (4 at 2.61 and 2 at 2.67 Å) [InS₆ octahedron, angles 84 to 96°]", "Ti": "6 S (4 at 2.54 and 2 at 2.55 Å) [TiS₆ octahedron, angles 86 to 94°]", "S1": "1 Ti at 2.55 Å, 2 In at 2.61 Å and 3 Na (2 at 2.83 and 1 at 2.93 Å)", "S2": "2 Ti at 2.54 Å, 1 In at 2.67 Å and 3 Na (1 at 2.82 and 2 at 2.89 Å)"}, "shortest_distances_of_other_pairs_Å": {"Na–Na": 3.71, "In–In": 3.71, "Ti–Ti": 3.71, "In–Ti": 3.78, "Na–In": 3.92, "Na–Ti": 3.92}, "lowest_mixture_of_other_formulas": [{"formula": "NaInS2", "space_group": "R-3m", "share_of_atoms": 0.5, "formation_energy_eV_per_atom": -1.107, "structure_is_from": "the Materials Project"}, {"formula": "NaTiS2", "space_group": "R-3m", "share_of_atoms": 0.5, "formation_energy_eV_per_atom": -1.597, "structure_is_from": "the Materials Project"}], "energy_above_that_mixture_meV_per_atom": 31}, "notes_on_the_results": {"notes": ["Through its 6 S, Na1 shares edges with 6 Na, 4 In and 2 Ti, and corners with 6 Ti. Through its 6 S, Na2 shares edges with 6 Na, 2 In and 4 Ti, and corners with 6 In. Through its 6 S, In shares edges with 6 Na, 2 In and 4 Ti, and corners with 6 Na. Through its 6 S, Ti shares edges with 6 Na, 4 In and 2 Ti, and corners with 6 Na.", "The formation energy is relative to bcc Na, tetragonal In, ω-Ti (lower in r²SCAN than its usual form) and orthorhombic S₈.", "Calculated moments can open a gap as narrow as this crystal's in one that is really a metal, as r²SCAN's do in TaSe₂, though a real gap may also be wider."]}, "run_times": {"relaxation_and_ground_state": ["The learned potential PET-MAD, first guess at the structure, which DFT may not use (8 atoms): 14 s on 4 vCPUs (AMD EPYC).", "r²SCAN single point, 3 runs (8 atoms): from 11 s (54 k-points, spin-polarised) to 17 s (200 k-points, spin-polarised, light settings) on 4 vCPUs, summing to 39 s.", "r²SCAN single point, 21 runs (spin-polarised): from 7 s (16 atoms, 120 k-points, light settings) to 62 s (32 atoms, 150 k-points) on 16 vCPUs, summing to 7.1 min.", "r²SCAN relaxation, 3 runs (spin-polarised): from 22 s (8 atoms, 240 k-points, 6 steps) to 38 s (32 atoms, 36 k-points, 4 steps) on 16 vCPUs, summing to 83 s.", "r²SCAN single point, 5 runs (spin-polarised): from 20 s (16 atoms, 120 k-points, light settings) to 11 min (32 atoms, 75 k-points) on 16 vCPUs, summing to 21 min.", "r²SCAN relaxation (32 atoms, 36 k-points, spin-polarised, 4 steps): 5.6 min on 32 vCPUs (Intel Xeon).", "r²SCAN relaxation (16 atoms, 126 k-points, spin-polarised, 4 steps): 5.0 min on 16 vCPUs (Intel Xeon).", "r²SCAN single point with band energies, 4 runs (32 atoms, 150 k-points, spin-polarised): from 89 s (bands at 36 k-points) to 2.3 min (bands at 79 k-points) on 16 vCPUs (Intel Xeon), summing to 8.1 min.", "Together these used 14 vCPU-hours."]}}